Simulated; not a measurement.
{"formula": "CaAlSiO4F", "space_group": "C2/c", "property": "lattice thermal conductivity", "of": {"temperature_K": 300}, "method": {"name": "the phonons' Boltzmann equation with three-phonon, four-phonon and isotope scattering, and wave-like tunnelling between branches, on forces from r²SCAN", "program": "The DFT code, phono3py 4.13 and FourPhonon 1.3, with our own scripts for the force constants", "known_error": "In our test of r²SCAN near 300 K on 44 crystals that are bonded in three dimensions, it lay typically 13% above single crystals' measured values and 50% above polycrystals', and one in ten was off by a factor of 2."}, "notes": ["The conductivity is a mean over directions, for the perfect lattice as it is at 0 K, whether or not that survives to this temperature.", "The force constants were fitted to the forces in 86 randomly displaced supercells, with Born charges found by perturbation theory with r²SCAN.", "The strongest bonds set the cubic forces' share, which says little of a loosely held atom.", "The carriers' medians are weighted by the heat that each mode carries, and that of the free path needn't be the product of the other two. These medians follow whichever modes still carry the heat, so more scattering can raise them.", "Branches are counted from the lowest at each wavevector.", "The phonons' mesh has 490 wavevectors, and a listed mode's share of the heat is that of all its equivalent wavevectors together. The modes nearest Γ also stand for the longer waves that the mesh misses, so their shares, and those of the lowest frequencies, depend on the mesh.", "Tunnelling between branches is in the conductivity, and is left out of the shares of the heat and of the medians.", "The grains' walls are taken to scatter every phonon. The values by axis within one grain have the bulk crystal's tunnelling.", "An element's sites are numbered in the order in which the structure lists them.", "Wavevectors q are in the reciprocal axes of the conventional cell.", "The remaining notes are on the crystal's structure and ground state.", "The gap in r²SCAN is typically 20 to 30% too narrow, by our tests."], "values": {"conductivity_W_per_m_K": 7.6, "conductivity_by_axis_W_per_m_K": {"a": 8.1, "b": 7.6, "c": 5.9}, "principal_conductivities_W_per_m_K": [5.7, 7.6, 9.4], "isotopically_pure_conductivity_W_per_m_K": 7.6, "conductivity_in_100_nm_grains_W_per_m_K": 5.5, "conductivity_by_axis_within_one_100_nm_grain_W_per_m_K": {"a": 5.8, "b": 5.6, "c": 4.5}, "frequency_below_which_heat_is_carried_in_100_nm_grains_cm-1": {"50%": 155, "90%": 428}, "percent_of_heat_by_the_lowest_three_branches_in_100_nm_grains": 42, "lattice_thermal_diffusivity_mm2_per_s": 2.9, "isochoric_heat_capacity_MJ_per_m3_K": 2.6, "heat_carriers": {"median_free_path_nm": 18, "median_speed_km_per_s": 4.1, "median_lifetime_ps": 3.6, "percent_of_heat_capacity_that_carries_half_the_heat": 0.98}, "frequency_below_which_heat_is_carried_cm-1": {"50%": 99, "90%": 386}, "percent_of_heat_by_frequency_cm-1": {"0 to 50": 17, "50 to 100": 33, "100 to 150": 11, "150 to 200": 14, "200 to 250": 5, "250 to 300": 4, "300 to 350": 4, "350 to 400": 3, "400 to 450": 3, "450 to 500": 2, "over 500": 4}, "percent_of_heat_by_branch": {"1": 19, "2": 20, "3": 17, "4": 6, "5": 6, "6": 3, "7 to 48": 28}, "modes_that_carry_the_most_heat": [{"branch": 3, "at": "q = (0, 1/5, 0)", "equivalent_wavevectors": 2, "frequency_cm-1": 79, "speed_km_per_s": 9.9, "lifetime_ps": 15, "percent_of_heat": 4.1}, {"branch": 1, "at": "q = (1/7, 0, 0)", "equivalent_wavevectors": 2, "frequency_cm-1": 35, "speed_km_per_s": 4.2, "lifetime_ps": 75, "percent_of_heat": 3.3}, {"branch": 2, "at": "q = (0, 1/5, 1/7)", "equivalent_wavevectors": 4, "frequency_cm-1": 58, "speed_km_per_s": 5.3, "lifetime_ps": 23, "percent_of_heat": 2.8}, {"branch": 3, "at": "q = (0, 0, 1/7)", "equivalent_wavevectors": 2, "frequency_cm-1": 61, "speed_km_per_s": 7.7, "lifetime_ps": 19, "percent_of_heat": 2.8}, {"branch": 2, "at": "q = (1/7, 0, 0)", "equivalent_wavevectors": 2, "frequency_cm-1": 43, "speed_km_per_s": 5.2, "lifetime_ps": 34, "percent_of_heat": 2.3}, {"branch": 2, "at": "q = (0, 0, 1/7)", "equivalent_wavevectors": 2, "frequency_cm-1": 40, "speed_km_per_s": 5.6, "lifetime_ps": 28, "percent_of_heat": 2.1}, {"branch": 1, "at": "q = (1/7, 0, −1/7)", "equivalent_wavevectors": 2, "frequency_cm-1": 37, "speed_km_per_s": 4.8, "lifetime_ps": 31, "percent_of_heat": 1.9}, {"branch": 3, "at": "q = (1/7, 0, 0)", "equivalent_wavevectors": 2, "frequency_cm-1": 78, "speed_km_per_s": 9.2, "lifetime_ps": 8.4, "percent_of_heat": 1.8}], "heat_capacity_weighted_anharmonic_linewidth_percent_of_frequency": 1.8, "cubic_forces_at_classical_thermal_displacements_percent_of_harmonic": 13, "four_phonon_percent_of_heat_carrying_phonons_scattering": 8, "tunnelling_percent_of_conductivity": 9}, "structure": {"cell": {"a": 6.445, "b": 8.503, "c": 6.923, "beta": 114.81}, "sites": [["Ca", "4e", 0, 0.3356, 0.25], ["Al", "4a", 0, 0, 0], ["Si", "4e", 0, 0.6855, 0.25], ["O", "8f", 0.0981, 0.2054, 0.6113], ["O", "8f", 0.196, 0.4345, 0.9075], ["F", "4e", 0, 0.0676, 0.25]], "relaxed_in": "r²SCAN", "starting_structure": "a measured one from the Crystallography Open Database"}, "ground_state": {"method": "r²SCAN", "program": "dft", "energy_above_hull_meV_per_atom": 0, "magnetic_order": "none"}, "notes_on_the_results": {"notes": ["The direction of the lowest principal value lies 12° from c.", "The conductivity would be 9% higher without four-phonon scattering, and unchanged in the relaxation-time approximation.", "Our own correction for the longest sound waves, which phono3py's mesh samples poorly, gives 14% of the conductivity.", "Tunnelling isn't calculated again for the mean values without four-phonon scattering, with one isotope of each element and in grains, but is held at 0.66 W/(m K).", "By the fitted force constants, the lowest optical mode at Γ is 92 cm⁻¹, with 76% of its kinetic energy on Ca and 18% on O (14% on O2); and the lowest mode of the waves that double the cell, at q = (1/2, 1/2, 1/2), is 80 cm⁻¹, with 59% of its kinetic energy on Ca and 24% on O (17% on O2).", "A separate calculation of its harmonic spectrum, by frozen waves, found no imaginary mode at its own wavevectors."]}, "run_times": {"this_property": ["Drawing of randomly displaced supercells: 2 s on 4 vCPUs (AMD EPYC).", "r²SCAN single point, 66 runs: from 6 s (80 atoms, 4 k-points) to 22 s (80 atoms, 12 k-points) on 16 vCPUs (AMD EPYC), summing to 12 min.", "r²SCAN single point, 24 runs: from 16 s (48 atoms, 2×2×2 k-mesh) to 25 s (64 atoms, 6 k-points) on 4 vCPUs (AMD EPYC), summing to 7.3 min.", "r²SCAN DFPT permittivity and Born charges with their ground state (16 atoms, 63 k-points, further k-points of its own for the field's response): 8 s on 16 vCPUs (AMD EPYC).", "phono3py and FourPhonon, phonon Boltzmann transport with three-phonon scattering and randomly sampled four-phonon processes, after a fit of force constants to given forces (16 atoms, 490 three-phonon q-points): 8.1 min on 16 vCPUs (AMD EPYC).", "Together these used 5.8 vCPU-hours."]}}